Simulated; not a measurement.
{"step": "cyclo[C(CH(CH3)2)CH(O)CHC(CH2)CHCH]* → cyclo[C(C(CH3)2)CH(O)CHC(CH2)CHCH]* + H*", "face": "Ru(0001)", "about": "Part of a network of reactions for the thermal atomic layer deposition of Ru on itself. The slab was cut from the crystal at rev-vdW-DF2's lattice (a = 2.711, c = 4.276 Å), and is 6.4 Å thick, with its lowest 50% of atoms held. In rev-vdW-DF2's tests of this slab with Cl, CO and an adatom, a finer k-mesh than the energies' moved an energy of adsorption by up to 0.01 eV (0.5%), a wider cell (where the site was the same) by 0.01 eV (0.6%), and more held layers by 0.07 eV (3.3%), where the percentages are of those energies' mean size.", "method": "Plane-wave PAW DFT in our DFT code. rev-vdW-DF2 made the structures and vibrations, from starts that learned potentials proposed, and r²SCAN+rVV10, optB88-vdW and RPBE are single points on those structures. optB88-vdW is close kin to rev-vdW-DF2, so their agreement shows little, and RPBE has no dispersion, so it binds large fragments too weakly. A star marks what is adsorbed. Each fragment is alone in its cell on a clean face, where a film that grows is crowded and rough. Energies are electronic, with no zero-point energy unless they say so. The slab is Ru100, with its lowest 50 atoms held, in a cell of 1.59 nm² by 25 Å, with a dipole correction. Its k-mesh is 2×2 shifted for structures and 3×3 shifted for energies, which are extrapolated from a Gaussian smearing of 0.2 eV. Each energy had a search for lower electronic states. rev-vdW-DF2's also tested for a magnet, and the other methods have spin only where it found one. Wavenumbers are with the slab held still, so by the reduced mass the stretch of a bond to one of its atoms is too low, by up to about half where that atom is much the lighter. Reactants and products are each at their lowest found, and apart, from runs that aren't among those timed here. Atoms count as bonded within 1.22 times the sum of their covalent radii plus 0.1 Å, and hollows of different stacking aren't told apart.", "search": "The learned potential PET-MAD began 18 scans and 40 guesses with the bonds half made, and refined the lowest, which it also tried at 24 other places. Another learned potential climbed from 32 copies of the lowest tops. DFT tried 4 of the lowest paths, and a lower one may exist. Moves between sites and conformers are taken to be faster than the step. One calculator jumped between all these structures, which is the likely cause of any warning on its trajectory's energy.", "known_errors": ["Against 15 barriers of small molecules on Ru, Rh, Ir and NiAl, derived from measurements (three are those of functionals that match molecular beams, one of them RPBE), the mean absolute error was 0.41 eV (46% of the mean size) in rev-vdW-DF2, 0.50 (55%) in r²SCAN+rVV10, 0.35 (39%) in optB88-vdW and 0.16 (18%) in RPBE. On average rev-vdW-DF2 put the 7 from the gas 0.56 eV (77%) too low, the 5 splittings on the surface 0.29 eV (31%) too low and the 3 recombinations 0.28 eV (22%) too high. In rev-vdW-DF2, 29 differences between them of over 0.2 eV (0.87 on average) were 58% off, and 86% had the right sign. So rev-vdW-DF2 missed our pass mark (0.2 eV and 25%, with differences under 50% off and 85% right in sign). RPBE met it. Trends between faces are barely tested. No measured case had a halogen, a precursor or a large ligand, or was on Mo or a silicide.", "A random 162 steps were searched again on PET-MAD alone, about three times as hard and from another seed. In rev-vdW-DF2 its top was over 0.1 eV lower (about 14% of a typical barrier) in 24, and that much higher in 11. Only 10 of the lower ones were converged saddles that lead to the products, and those were at most 0.5 eV lower.", "As a test of the program alone, VASP made r²SCAN+rVV10 single points on the same structures for 1099 steps of smaller fragments without spin. Its barriers differed from our DFT code's by a mean 0.004 eV (0.6% of their mean size), and by at most 0.03."], "outcome": "The top is a saddle that was converged on DFT's forces, with a negative curvature along its mode. DFT relaxations from its two sides gave the structures before and after it. Those could stop at 0.05 eV/Å, so either may be a shelf and no true minimum.", "top_above_the_reactants_eV": {"rev-vdW-DF2": 0.76, "r²SCAN+rVV10": 0.79, "optB88-vdW": 0.82, "RPBE": 0.94, "range": "0.18 eV, 22% of their mean size (0.06 eV without RPBE)"}, "reaction_energy_eV": {"rev-vdW-DF2": -0.04, "r²SCAN+rVV10": -0.1, "optB88-vdW": 0.06, "RPBE": 0.3, "range": "0.40 eV, 320% of their mean size (0.16 eV without RPBE)", "signs": "differ"}, "rates": {"about": "By transition-state theory, at kT/h over the highest in free energy of the top and the two sides, with no tunnelling, diffusion or count of equivalent paths. Where two fragments meet, a constant is per site, and is to be multiplied by both coverages. The adsorbate's atoms vibrate harmonically on a rigid slab, with imaginary modes and those under 50 cm⁻¹ raised to that, which understates the entropy of what is loosely bound.", "°C": [200, 300, 400], "forward": {"rev-vdW-DF2_zero_point_change_to_the_top_eV": -0.15, "rev-vdW-DF2_prefactor_over_the_top_at_300_°C_per_s": "7.9e+12", "log10_rate_constant_per_s": {"rev-vdW-DF2": [6.4, 7.6, 8.4], "r²SCAN+rVV10": [6.1, 7.3, 8.2], "optB88-vdW": [5.7, 7.0, 8.0], "RPBE": [4.4, 6.0, 7.1], "range": [2.0, 1.6, 1.3], "range_without_RPBE": [0.7, 0.6, 0.4]}}, "backward": {"rev-vdW-DF2_zero_point_change_to_the_top_eV": -0.01, "rev-vdW-DF2_prefactor_over_the_top_at_300_°C_per_s": "3.5e+13", "log10_rate_constant_per_s": {"rev-vdW-DF2": [5.0, 6.6, 7.7], "r²SCAN+rVV10": [4.1, 5.8, 7.0], "optB88-vdW": [5.5, 6.9, 8.0], "RPBE": [6.7, 7.9, 8.8], "range": [2.6, 2.1, 1.8], "range_without_RPBE": [1.4, 1.1, 1.0]}}}, "in_rev-vdW-DF2": {"apart": {"cyclo[C(CH(CH3)2)CH(O)CHC(CH2)CHCH]*": "C to 1 Ru (×5); O to 1 Ru", "cyclo[C(C(CH3)2)CH(O)CHC(CH2)CHCH]*": "C to 1 Ru (×6); H to 1 Ru; O to 1 Ru", "H*": "H to 3 Ru"}, "along_the_path": {"before": {"eV_against_the_top_on_the_structures_mesh": -0.69, "parting_C10–H11_Å": 1.14, "bonded": "C to 1 Ru (×5); O to 1 Ru"}, "top": {"eV_against_the_top_on_the_structures_mesh": 0.0, "parting_C10–H11_Å": 1.72, "bonded": "C to 1 Ru (×5); H to 1 Ru; O to 1 Ru"}, "after": {"eV_against_the_top_on_the_structures_mesh": -0.39, "parting_C10–H11_Å": 2.64, "bonded": "C to 1 Ru (×4); C to 2 Ru; H to 3 Ru; O to 1 Ru"}}, "at_the_top": {"bonds_to_the_slab_Å": {"C1–Ru(s)": [2.18], "C5–Ru(s)": [2.17], "C7–Ru(s)": [2.35], "C9–Ru(s)": [2.2], "H11–Ru(s)": [1.73], "O22–Ru(s)": [1.97], "C23–Ru(s)": [2.15]}, "own_bonds_Å": {"C1–C4": 1.46, "C4–C5": 1.45, "C5–C7": 1.46, "C7–C9": 1.45, "C9–C10": 1.48, "C10–C12": 1.51, "C10–C16": 1.52, "C9–C20": 1.54, "C20–O22": 1.42, "C4–C23": 1.45, "C20–C23": 1.53}, "bader_charge_e": -1.0, "bader_charges_e": {"C1": -0.15, "C4": -0.06, "C5": -0.12, "C7": -0.13, "C9": -0.11, "C10": -0.03, "C12": 0.02, "C16": 0.01, "C20": 0.54, "O22": -0.96, "C23": -0.14}, "work_function_eV": {"clean": 5.29, "with_it": 4.45}, "d_band_centre_of_the_bonded_atoms_when_clean_eV": -1.46, "largest_move_of_a_slab_atom_Å": 0.06, "wavenumbers_cm-1": "876i 64 91 115 118 157 222 238 270 300 311 331 345 351 363 406 433 454 466 485 501 557 571 607 619 661 671 756 761 840 855 861 904 913 933 951 967 982 1012 1028 1042 1083 1147 1160 1223 1236 1238 1258 1272 1341 1344 1360 1373 1385 1406 1417 1419 1428 1442 1592 2790 2862 2879 2921 2975 2980 2982 2995 3016 3038 3047 3059", "structure_Å": "C1 0.00 0.00 2.21; H2 0.95 -0.38 2.62; H3 -0.87 -0.51 2.64; C4 -0.10 1.45 2.14; C5 1.10 2.27 2.14; H6 1.99 1.86 2.63; C7 0.97 3.72 2.10; H8 1.90 4.26 2.35; C9 -0.29 4.43 2.22; C10 -0.32 5.86 2.58; H11 -0.19 7.04 1.34; C12 -1.51 6.38 3.36; H13 -1.42 6.02 4.40; H14 -2.47 6.03 2.97; H15 -1.50 7.48 3.39; C16 0.98 6.46 3.11; H17 0.87 7.53 3.29; H18 1.85 6.32 2.44; H19 1.22 5.96 4.07; C20 -1.53 3.58 2.55; H21 -1.68 3.62 3.65; O22 -2.71 4.11 1.98; C23 -1.38 2.12 2.12; H24 -2.22 1.51 2.50; Ru(s) 0.03 -0.34 0.06; Ru(s) 1.41 2.03 0.01; Ru(s) 0.05 4.37 0.04; Ru(s) -1.29 6.71 0.05; Ru(s) -2.69 4.35 0.02; Ru(s) -1.34 2.00 -0.02"}}, "notes": ["Whatever has over nine atoms other than H is in a wider cell than the rest. Each energy is taken against its own cell's clean slab."], "run_times": ["a search for a fragment's poses with the learned potential PET-MAD (124 atoms): 1,268 s on 16 vCPUs (AMD EPYC).", "a search for a step's saddles with the learned potential PET-MAD (124 atoms): 2,777 s on 16 vCPUs (AMD EPYC).", "rev-vdW-DF2 search for a saddle and its ends in our DFT code, with the learned potential PET-MAD choosing the steps, 2 runs (124 atoms): 1,612 to 2,470 s each on 16 vCPUs (AMD EPYC).", "rev-vdW-DF2 relaxation of a slab in our DFT code (100 atoms): 82 s on 16 vCPUs (AMD EPYC).", "rev-vdW-DF2 single point on a slab in our DFT code, with a search for lower electronic states, 2 runs (100 atoms): 47 to 779 s each on 16 vCPUs (AMD EPYC).", "r²SCAN+rVV10 single point on a slab in our DFT code, with a search for lower electronic states, 2 runs (100 to 124 atoms): 266 to 543 s each on 16 vCPUs (AMD EPYC).", "optB88-vdW single point on a slab in our DFT code, with a search for lower electronic states, 2 runs (100 to 124 atoms): 78 to 183 s each on 16 vCPUs (AMD EPYC).", "RPBE single point on a slab in our DFT code, with a search for lower electronic states, 2 runs (100 to 124 atoms): 54 to 138 s each on 16 vCPUs (AMD EPYC).", "searches for saddles and their ends with a learned potential, and not DFT (124 atoms): 12 s on one shared H100.", "a run of our DFT code that needed more memory (124 atoms): 973 s on 16 vCPUs (AMD EPYC).", "rev-vdW-DF2 single point on a slab in our DFT code, with a search for lower electronic states (124 atoms): 610 s on 32 vCPUs (AMD EPYC).", "rev-vdW-DF2 force constants of an adsorbate by finite differences in our DFT code, 4 runs (124 atoms): 1,417 to 1,876 s each on 16 vCPUs (AMD EPYC)."]}